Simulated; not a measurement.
{"formula": "BaMg2Ga2N4", "space_group": "Cm", "property": "Bader charges", "method": {"name": "r²SCAN, with Bader's analysis of the density", "program": "our DFT code", "known_error": "In our tests on over 100 crystals, our DFT code's and VASP's mean charges of an element differed by 0.01 e in the median, and by about 0.3 e at most, in perchlorates, where our DFT code's match a calculation with all the electrons."}, "notes": ["Sites are numbered by element in the order of the structure's list, and are given only where an element's atoms differ by 0.05 e or more.", "A Bader charge is not an oxidation state: in a salt it's usually smaller, and in an alloy it also counts how the atoms share the space.", "Our own script averages the atoms' charges, and gives any maximum of the density on a bond between two like atoms of a non-metal or metalloid to those atoms.", "The remaining notes are on the crystal's structure and ground state.", "The gap in r²SCAN is typically 20 to 30% too narrow, by our tests."], "values": {"mean_charges_e": {"Ba": 1.4, "Mg": 1.68, "Ga": 1.53, "N": -1.95}, "charges_of_unlike_sites_e": {"N1": -2.15, "N2": -1.92, "N3": -1.99, "N4": -1.75}, "mean_basin_volumes_Å3": {"Ba": 21.8, "Mg": 5.3, "Ga": 10.1, "N": 16.9}}, "structure": {"cell": {"a": 11.835, "b": 3.412, "c": 8.397, "beta": 134.81}, "sites": [["Ba", "2a", 0, 0, 0], ["Mg", "2a", 0.1766, 0, 0.5504], ["Mg", "2a", 0.636, 0, 0.8142], ["Ga", "2a", 0.3692, 0, 0.1799], ["Ga", "2a", 0.813, 0, 0.4547], ["N", "2a", 0.2498, 0, 0.8574], ["N", "2a", 0.3962, 0, 0.6272], ["N", "2a", 0.5958, 0, 0.3595], ["N", "2a", 0.7859, 0, 0.1969]], "relaxed_in": "r²SCAN", "starting_structure": "a calculated one, made by putting other elements into a structure from the Materials Project or the Crystallography Open Database and relaxing it with the learned potential PET-OMat"}, "ground_state": {"method": "r²SCAN", "program": "our DFT code", "energy_above_hull_meV_per_atom": 0, "magnetic_order": "none"}, "run_times": {"this_property": ["Our DFT code, r²SCAN single point with Bader charges (9 atoms, 375 k-points): 23 s on 4 vCPUs (AMD EPYC)."]}}